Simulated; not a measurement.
{"formula": "MgAgSn", "space_group": "I4/mmm", "property": "optical response and colour of a metal", "method": {"name": "r²SCAN", "program": "dft", "known_error": "In our tests on 21 metals, its reflectance near 633 nm missed the measured one by 4 percentage points in the median, but by 19 to 28 in copper, TiN and AuAl₂, and in an earlier test by 38 in VN."}, "notes": ["The spectrum is that of independent particles, without local fields or spin–orbit coupling. The free electrons' damping isn't calculated, but taken as 0.1 eV. The transitions between bands are smeared by 0.1 eV, and their lifetimes, which would smooth peaks and dips, are left out.", "A reflectance is a flat surface's at normal incidence, and the colour is that of its mirror reflection in daylight. They and ε are means over polarisations. The film is free-standing and has that mean ε, and the sunlight is AM1.5G. The sphere is far smaller than the wavelength, and a value for a range is a mean over photon energy. The dip is the lowest clear local minimum from 390 to 750 nm, and its place is only rough.", "r²SCAN puts the filled d bands of Ag too high, so any transitions from them begin too low, in a true metal by some tenths of an eV.", "The lowest plasmon is taken as the first energy at which ε₁ rises through zero with an ε₂ under 2, or under 5 if that zero is sharp. The strongest peak of energy loss can lie far higher. Over 8 eV ε₁ often grazes zero, so the plasmon can be many eV wide, and another zero could have counted. Its energy hasn't been tested against measurement."], "values": {"unscreened_plasma_energy_of_free_electrons_eV": 7.88, "least_unscreened_plasma_energy_over_polarisations_eV": 7.14, "polarisation_of_plasmon_and_onset": "across c", "lowest_plasmon_eV": 11.02, "interband_onset_eV": null, "reflectance_percent": {"450 nm": 81, "550 nm": 85, "633 nm": 87, "650 nm": 87}, "permittivity_at_633_nm": {"ε1": -26, "ε2": 11}, "dip_in_reflectance": {"wavelength_nm": 490, "reflectance_percent": 74}, "interband_ε2": {"0.5 eV": 133, "0.75 eV": 75, "1 eV": 35, "1.25 eV": 23, "1.5 eV": 16, "2 eV": 9.0, "3 eV": 4.2, "5 eV": 3.2}, "plasmonic_quality_−ε1/ε2_at_633_nm": 2.4, "colour_CIELAB": {"L*": 93, "a*": 3, "b*": 3, "C*": 5}, "sunlight_absorbed_by_an_opaque_piece_percent": 14, "daylight_through_a_10_nm_film_percent": 30, "width_of_hyperbolic_range_eV": 0.0, "absorption_of_a_small_sphere_in_water_um2_per_um3": {"400 to 700 nm": 12, "700 to 1350 nm": 1.3}, "mean_interband_ε2_from_800_to_2500_nm": 50}, "structure": {"cell": {"a": 3.281, "c": 24.167}, "sites": [["Mg", "4e", 0, 0, 0.1487], ["Ag", "4e", 0, 0, 0.284], ["Sn", "4e", 0, 0, 0.4375]], "relaxed_in": "r²SCAN", "starting_structure": "a calculated one from the Alexandria database"}, "ground_state": {"method": "r²SCAN", "program": "dft", "energy_above_hull_meV_per_atom": 81, "magnetic_order": "none"}, "notes_on_the_results": {"notes": ["The free electrons' plasma energy is 7.88 eV (8.2 across c and 7.1 along c). The plasmon is given for light polarised across c, where the crystal conducts best. With the transitions between bands, the lowest plasmon lies at 11.02 eV, where that polarisation's ε₁ rises through zero and ε₂, with the free electrons' part, is 0.73.", "Up to 8 eV, the mean ε₂ of the transitions between bands has local peaks of 10 at 2.5 eV and 6.1 at 3.6 eV. For light polarised across c, the ε₂ of the transitions between bands is already over 1 at 0.3 eV, the lowest energy that is looked at, so no onset is given. A clear window, in which it stays under 1 just above the plasmon, is looked for only where the plasmon lies under 5 eV.", "At 633 nm, depending on the polarisation, it reflects 89% across c and 84% along c, a contrast of 4 points by the unrounded values.", "The absorption of a small sphere of it in water has no strong, clear peak between 0.5 and 5 eV, but rises to 157 μm² per μm³ by 5 eV. The sphere's plasmon needs ε₁ near −3.5 and a small ε₂.", "The remaining notes are on the crystal's structure and ground state.", "The crystal lies 81 meV per atom above another structure of this formula, one built by analogy with a form of MgAuSn, in space group F-43m."]}, "run_times": {"this_property": ["r²SCAN single point with independent-particle optics (6 atoms, 484 k-points, 242-point k-mesh for the optics, 83 bands, k·p interpolation between the k-points): 48 s on 4 vCPUs (Intel Xeon)."]}}